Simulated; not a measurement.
{"formula": "Lu5Pb3", "space_group": "P6_3/mcm", "property": "optical response and colour of a metal", "method": {"name": "r²SCAN", "program": "dft", "known_error": "In our tests on 21 metals, its reflectance near 633 nm missed the measured one by 4 percentage points in the median, but by 19 to 28 in copper, TiN and AuAl₂, and in an earlier test by 38 in VN."}, "notes": ["The spectrum is that of independent particles, without local fields or spin–orbit coupling. The free electrons' damping isn't calculated, but taken as 0.1 eV. The transitions between bands are smeared by 0.1 eV, and their lifetimes, which would smooth peaks and dips, are left out.", "A reflectance is a flat surface's at normal incidence, and the colour is that of its mirror reflection in daylight. They and ε are means over polarisations. The film is free-standing and has that mean ε, and the sunlight is AM1.5G. The sphere is far smaller than the wavelength, and a value for a range is a mean over photon energy. The dip is the lowest clear local minimum from 390 to 750 nm, and its place is only rough.", "The lowest plasmon is taken as the first energy at which ε₁ rises through zero with an ε₂ under 2, or under 5 if that zero is sharp. The strongest peak of energy loss can lie far higher. Over 8 eV ε₁ often grazes zero, so the plasmon can be many eV wide, and another zero could have counted. Its energy hasn't been tested against measurement."], "values": {"unscreened_plasma_energy_of_free_electrons_eV": 1.87, "least_unscreened_plasma_energy_over_polarisations_eV": 1.76, "polarisation_of_plasmon_and_onset": "along c", "lowest_plasmon_eV": 13.21, "interband_onset_eV": null, "reflectance_percent": {"450 nm": 52, "550 nm": 54, "633 nm": 53, "650 nm": 52}, "permittivity_at_633_nm": {"ε1": 11, "ε2": 25}, "dip_in_reflectance": {"wavelength_nm": 420, "reflectance_percent": 50}, "interband_ε2": {"0.5 eV": 24, "0.75 eV": 21, "1 eV": 20, "1.25 eV": 19, "1.5 eV": 17, "2 eV": 25, "3 eV": 16, "5 eV": 9.2}, "colour_CIELAB": {"L*": 78, "a*": 0, "b*": 1, "C*": 1}, "sunlight_absorbed_by_an_opaque_piece_percent": 50, "daylight_through_a_10_nm_film_percent": 19, "width_of_hyperbolic_range_eV": 0.0, "absorption_of_a_small_sphere_in_water_um2_per_um3": {"400 to 700 nm": 13, "700 to 1350 nm": 4.1}, "mean_interband_ε2_from_800_to_2500_nm": 20}, "structure": {"cell": {"a": 8.805, "c": 6.44}, "sites": [["Lu", "4d", "1/3", "2/3", 0], ["Lu", "6g", 0.2359, 0, 0.25], ["Pb", "6g", 0.606, 0, 0.25]], "relaxed_in": "r²SCAN", "starting_structure": "a calculated one from the Materials Project"}, "ground_state": {"method": "r²SCAN", "program": "dft", "energy_above_hull_meV_per_atom": 0, "magnetic_order": "none"}, "notes_on_the_results": {"notes": ["The free electrons' plasma energy is 1.87 eV (1.8 across c and 2.1 along c). The plasmon is given for light polarised along c, where the crystal conducts best. That polarisation's ε₁ first rises through zero at 0.35 eV, but with an ε₂ of 19 that is too damped to count as a plasmon. The lowest zero that is sharp, or has little loss, is the plasmon at 13.21 eV.", "Up to 8 eV, the mean ε₂ of the transitions between bands has a local peak of 25 at 2.0 eV. For light polarised along c, the ε₂ of the transitions between bands is already over 1 at 0.3 eV, the lowest energy that is looked at, so no onset is given. A clear window, in which it stays under 1 just above the plasmon, is looked for only where the plasmon lies under 5 eV.", "The absorption of a small sphere of it in water has no strong, clear peak between 0.5 and 5 eV, but rises to 53 μm² per μm³ by 5 eV. The sphere's plasmon needs ε₁ near −3.5 and a small ε₂.", "From 3.45 eV to 5.22 eV, ε₁ is negative for one polarisation and positive for another, and that is the widest of several such stretches. But to count as hyperbolic it has to be larger in size than ε₂ in both, and no such range is 0.05 eV wide. Within that stretch it comes nearest at 4.68 eV, where ε is 2.0 + 9.5i across c and −2.0 + 8.5i along c."]}, "run_times": {"this_property": ["r²SCAN single point with independent-particle optics (16 atoms, 175 k-points, 337 bands, k·p interpolation between the k-points): 3.9 min on 4 vCPUs (AMD EPYC)."]}}